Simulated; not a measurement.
{"material": "Ni(111) on NbB(111) (CrB structure)", "family": "metal films on ceramics with which they would react", "design": {"metal": "Ni(111)", "substrate": "NbB(111)"}, "interface": "Ni(111) on NbB(111) (CrB structure)", "metal_structure": "fcc", "model": "A clean film on a clean face, at 0 K. It is strained to a common cell with at least six of its atoms to a layer, and never to a smaller one or a multiple of that, even where the two lattices match, so it usually meets the face at many different sites. The work of adhesion is the work to part them, or twice the metal's surface energy if that is less. The contact angle follows from it by the Young–Dupré equation.", "method": "r²SCAN+rVV10 with PAW at 450 eV, in the DFT code. The learned potential PET-MAD searched for the face's reconstruction and the film's placing, and DFT relaxed the lowest that it found, with the ceramic's lower half held and the film's outer layers rigid. There is no dipole correction. Each material's crystal and surface energy, and an insulator's band edges, were calculated once beforehand, and aren't among this design's timed runs.", "check_against_measurements": {"summary": "This method failed its check. On 45 pairs that would react, changes in the work of adhesion were 1.3 J/m² from those of liquid drops, mostly read at second hand, where 0.45 was allowed and predicting none gives 0.94. Under half of the large changes had the right sign. The drops' works were divided by 0.78, for temperature. A real drop lies on the products of its reaction, while this film lies on the unreacted crystal. The angle was not scored, and the height and any barrier are unchecked.", "properties": {}}, "warnings": ["The pair was screened for reactions by a potential with no spin, which can miss this metal's."], "work_of_adhesion_J_per_m2": 4.67, "work_to_part_J_per_m2": 4.67, "work_to_part_before_sides_relax_J_per_m2": 5.49, "work_to_part_by_PET_MAD_J_per_m2": 4.66, "given_back_as_sides_relax_J_per_m2": {"film": 0.59, "ceramic": 0.23}, "contact_angle_degrees": 27, "metal_surface_energy_J_per_m2": 2.47, "ceramic_surface_energy_mean_of_both_faces_J_per_m2": 3.44, "first_layer_above_highest_ceramic_atom_angstrom": 1.59, "first_layer_to_nearest_ceramic_atom": {"Ni–B": {"least_angstrom": 2.0, "mean_angstrom": 2.32, "film_atoms": 8, "film_atoms_near_the_least": 5, "near_means_within_angstrom": 0.35}, "Ni–Nb": {"least_angstrom": 2.41, "mean_angstrom": 2.53, "film_atoms": 8, "film_atoms_near_the_least": 8, "near_means_within_angstrom": 0.35}}, "in_the_top_angstrom_of_a_cell_of_the_bare_face": "2 B and 2 Nb", "area_angstrom2": 41.2, "film_principal_strains": [0.0401, -0.0484], "angle_as_laid_between_film_shortest_in_plane_bond_and_face_shortest_repeat_degrees": 13.1, "k_mesh": [6, 3, 1], "crystals": ["NbB is indexed in Cmcm, with a = 3.293 Å, b = 8.729 Å, c = 3.163 Å, as DFT relaxed it. It started from the Crystallography Open Database's entry 1511254, which PET-MAD relaxed first."], "structure_relaxed_by_PET_MAD": {"cell_angstrom": [[-4.665, 0.0, 0.0], [-2.325, -8.831, 0.0], [0.0, 0.0, 26.122]], "elements": ["B", "B", "Nb", "Nb", "Nb", "Nb", "B", "B", "B", "B", "Nb", "Nb", "Nb", "Nb", "B", "B", "B", "B", "Nb", "Nb", "Nb", "Nb", "B", "B", "B", "B", "Nb", "Nb", "Nb", "Nb", "B", "B", "Ni", "Ni", "Ni", "Ni", "Ni", "Ni", "Ni", "Ni", "Ni", "Ni", "Ni", "Ni", "Ni", "Ni", "Ni", "Ni", "Ni", "Ni", "Ni", "Ni", "Ni", "Ni", "Ni", "Ni", "Ni", "Ni", "Ni", "Ni", "Ni", "Ni", "Ni", "Ni"], "positions_angstrom": [[-4.59, -0.478, 5.5], [-5.752, -4.894, 5.5], [-1.155, -2.523, 5.596], [-2.317, -6.939, 5.596], [-3.458, -4.263, 6.088], [-4.621, -8.679, 6.088], [-3.6, -1.874, 6.096], [-4.763, -6.29, 6.096], [-4.57, -2.763, 7.583], [-5.732, -7.179, 7.583], [-4.69, -0.367, 7.799], [-5.852, -4.783, 7.799], [-2.315, -2.128, 8.24], [-3.477, -6.543, 8.24], [-3.606, -4.148, 8.431], [-4.768, -8.564, 8.431], [-3.395, -0.626, 9.834], [-4.562, -5.038, 9.831], [-4.683, -2.649, 10.014], [-5.866, -7.068, 10.003], [-2.31, -4.409, 10.482], [-3.472, -8.818, 10.503], [-2.437, -2.004, 10.657], [-3.638, -6.41, 10.645], [-3.358, -2.909, 11.996], [-4.59, -7.306, 11.982], [-3.492, -0.527, 12.278], [-4.702, -4.922, 12.294], [-1.099, -2.263, 12.608], [-2.348, -6.686, 12.587], [-2.375, -4.315, 12.872], [-3.562, -8.67, 12.957], [-8.451, -5.279, 14.62], [-6.162, -5.334, 14.557], [-9.595, -7.37, 14.006], [-7.344, -7.583, 14.78], [-6.745, -9.785, 14.617], [-9.063, -9.682, 14.568], [-5.53, -3.15, 14.812], [-7.928, -2.959, 14.058], [-8.861, -4.057, 16.623], [-6.548, -4.099, 16.662], [-5.234, -6.327, 16.503], [-7.573, -6.259, 16.678], [-6.364, -8.516, 16.668], [-8.726, -8.461, 16.611], [-7.679, -10.655, 16.695], [-10.008, -10.745, 16.501], [-4.132, -2.692, 18.621], [-6.465, -2.692, 18.621], [-5.297, -4.9, 18.621], [-7.629, -4.9, 18.621], [-6.461, -7.108, 18.621], [-8.794, -7.108, 18.621], [-7.625, -9.316, 18.621], [-9.958, -9.316, 18.621], [-8.795, -5.636, 20.622], [-6.462, -5.636, 20.622], [-9.959, -7.844, 20.622], [-7.627, -7.844, 20.622], [-6.458, -10.051, 20.622], [-8.791, -10.051, 20.622], [-5.298, -3.428, 20.622], [-7.631, -3.428, 20.622]]}, "structure_relaxed_by_DFT": {"cell_angstrom": [[-4.665, 0.0, 0.0], [-2.325, -8.831, 0.0], [0.0, 0.0, 26.122]], "elements": ["B", "B", "Nb", "Nb", "Nb", "Nb", "B", "B", "B", "B", "Nb", "Nb", "Nb", "Nb", "B", "B", "B", "B", "Nb", "Nb", "Nb", "Nb", "B", "B", "B", "B", "Nb", "Nb", "Nb", "Nb", "B", "B", "Ni", "Ni", "Ni", "Ni", "Ni", "Ni", "Ni", "Ni", "Ni", "Ni", "Ni", "Ni", "Ni", "Ni", "Ni", "Ni", "Ni", "Ni", "Ni", "Ni", "Ni", "Ni", "Ni", "Ni", "Ni", "Ni", "Ni", "Ni", "Ni", "Ni", "Ni", "Ni"], "positions_angstrom": [[-4.59, -0.478, 5.5], [-5.752, -4.894, 5.5], [-1.155, -2.523, 5.596], [-2.317, -6.939, 5.596], [-3.458, -4.263, 6.088], [-4.621, -8.679, 6.088], [-3.6, -1.874, 6.096], [-4.763, -6.29, 6.096], [-4.57, -2.763, 7.583], [-5.732, -7.179, 7.583], [-4.69, -0.367, 7.799], [-5.852, -4.783, 7.799], [-2.315, -2.128, 8.24], [-3.477, -6.543, 8.24], [-3.606, -4.148, 8.431], [-4.768, -8.564, 8.431], [-3.399, -0.622, 9.817], [-4.569, -5.031, 9.819], [-4.685, -2.646, 9.998], [-5.871, -7.062, 9.99], [-2.324, -4.39, 10.453], [-3.489, -8.803, 10.476], [-2.445, -2.0, 10.639], [-3.648, -6.406, 10.621], [-3.359, -2.908, 12.014], [-4.601, -7.306, 11.992], [-3.499, -0.521, 12.248], [-4.7, -4.916, 12.267], [-1.1, -2.243, 12.577], [-2.349, -6.675, 12.557], [-2.378, -4.312, 12.823], [-3.593, -8.648, 12.929], [-8.577, -5.342, 14.636], [-6.291, -5.33, 14.57], [-9.705, -7.436, 14.075], [-7.43, -7.618, 14.743], [-6.622, -9.792, 14.61], [-8.94, -9.715, 14.58], [-5.395, -3.209, 14.756], [-7.794, -3.029, 14.164], [-8.79, -4.038, 16.629], [-6.482, -4.044, 16.656], [-5.223, -6.285, 16.507], [-7.557, -6.243, 16.661], [-6.383, -8.476, 16.65], [-8.742, -8.446, 16.632], [-7.65, -10.655, 16.657], [-9.981, -10.699, 16.524], [-4.111, -2.645, 18.62], [-6.443, -2.645, 18.62], [-5.275, -4.853, 18.62], [-7.608, -4.853, 18.62], [-6.439, -7.061, 18.62], [-8.772, -7.061, 18.62], [-7.604, -9.268, 18.62], [-9.936, -9.268, 18.62], [-8.773, -5.589, 20.621], [-6.441, -5.589, 20.621], [-9.938, -7.797, 20.621], [-7.605, -7.797, 20.621], [-6.437, -10.004, 20.621], [-8.769, -10.004, 20.621], [-5.276, -3.381, 20.621], [-7.609, -3.381, 20.621]]}, "notes_on_the_results": {"warnings": ["By PET-MAD's energies of known phases, these two would react, by 0.13 eV an atom. This is their contact before any new phase has grown."]}, "run_times": ["search of a film's placings with PET-MAD (64 atoms): 87 s on 16 vCPUs (AMD EPYC).", "r²SCAN+rVV10 relaxation of a slab, 5 runs (32 to 64 atoms): 30 to 734 s each on 16 vCPUs (AMD EPYC, Intel Xeon)."]}